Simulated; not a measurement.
{"formula": "RbMnP2S7", "space_group": "C2", "property": "electric field gradients and quadrupole couplings", "method": {"name": "r²SCAN+rVV10", "program": "dft", "known_error": "In our tests on 74 crystals, none a known magnet or with a U, 83 quadrupole couplings lay typically 10% from the measured ones, but small ones can be far off, and in four salts with nearly degenerate d orbitals Fe's Mössbauer splittings were mostly 1.6 to 3 times too large."}, "notes": ["The gradients are for atoms at rest. Vzz is the tensor's principal value of largest size. A coupling is the size of eQVzz/h, for the isotope's tabulated quadrupole moment Q (Stone, IAEA, INDC(NDS)-0833, 2021). A site's number counts its element's sites in the structure's order.", "The gradients are those of the magnetic state, whose order, uneven filling of the orbitals or slight distortion can give a site a gradient or an asymmetry that the structure's symmetry forbids. Where it makes a site's atoms differ, the largest is given. An NQR line leaves out the hyperfine field of that order, which would split it.", "The remaining notes are on the crystal's structure and ground state.", "r²SCAN+rVV10 can give a metal moments that are too large, or that the real one lacks, and can choose the wrong order."], "caution": "Some of these results are doubtful; see the notes after them.", "values": {"sites": {"Rb": {"Vzz_1e21_V_per_m2": 3.61, "asymmetry": 0.68, "isotope": "87Rb", "quadrupole_coupling_size_MHz": 11.7, "highest_NQR_line_MHz": 6.26}, "Mn": {"Vzz_1e21_V_per_m2": 2.33, "asymmetry": 0.08, "Vzz_axis": "towards a neighbouring S", "isotope": "55Mn", "quadrupole_coupling_size_MHz": 18.6, "highest_NQR_line_MHz": 5.57}, "P": {"Vzz_1e21_V_per_m2": 3.38, "asymmetry": 0.59}, "S1": {"Vzz_1e21_V_per_m2": -20.0, "asymmetry": 0.61, "isotope": "33S", "quadrupole_coupling_size_MHz": 33.5, "highest_NQR_line_MHz": 17.8}, "S2": {"Vzz_1e21_V_per_m2": 17.8, "asymmetry": 0.4, "isotope": "33S", "quadrupole_coupling_size_MHz": 29.8, "highest_NQR_line_MHz": 15.3}, "S3": {"Vzz_1e21_V_per_m2": 15.3, "asymmetry": 0.8, "isotope": "33S", "quadrupole_coupling_size_MHz": 25.7, "highest_NQR_line_MHz": 14.2}, "S4": {"Vzz_1e21_V_per_m2": 16.8, "asymmetry": 0.59, "isotope": "33S", "quadrupole_coupling_size_MHz": 28.3, "highest_NQR_line_MHz": 14.9}}}, "structure": {"cell": {"a": 8.61, "b": 9.695, "c": 6.347, "beta": 97.43}, "sites": [["Rb", "2a", 0, 0, 0], ["Mn", "2b", 0, 0.3977, 0.5], ["P", "4c", 0.1994, 0.7474, 0.5776], ["S", "2b", 0, 0.8799, 0.5], ["S", "4c", 0.1413, 0.5812, 0.7363], ["S", "4c", 0.158, 0.3728, 0.2246], ["S", "4c", 0.1917, 0.2268, 0.6822]], "relaxed_in": "r²SCAN+rVV10", "starting_structure": "a guess, made by putting other elements into another crystal's structure, and relaxing or resizing it with learned potentials"}, "ground_state": {"method": "r²SCAN+rVV10", "program": "dft", "energy_above_hull_meV_per_atom": 0, "magnetic_order": "ferromagnetic"}, "notes_on_the_results": {"notes": ["By Löwdin's projections, Mn's d orbitals hold 5.34 electrons, and dxy + dx²−y² − (dxz + dyz)/2 − dz² is +0.17, with z along the axis of Vzz. These counts move charge from anions to cations, so they compare only between sites with like neighbours, and to about 0.03 electron. A positive imbalance makes Vzz more positive, but uneven p orbitals, which aren't counted, often outweigh it.", "At Rb, P, S1, S2, S3 and S4, a coarser mesh of k-points may change the gradient by up to a quarter, or by 0.04 × 10²¹ V/m² where it is small.", "The remaining notes are on the crystal's structure and ground state.", "The ground state's bands, in r²SCAN+rVV10, touch or overlap only slightly, and that functional can close a real gap."]}, "run_times": {"this_property": ["r²SCAN+rVV10 single point with electric field gradients, 2 runs (11 atoms, spin-polarised): 75 s (800 k-points) and 78 s (360 k-points) on 16 vCPUs.", "r²SCAN+rVV10 single point (11 atoms, 8×8×8 k-mesh, spin-polarised): 69 s on 16 vCPUs (AMD EPYC).", "Together these used 59 vCPU-minutes."]}}